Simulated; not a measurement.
{"material": "monolayer MoSi₂N₄ on Bi(0001)", "family": "contacts to monolayer semiconductors", "design": {"channel": "MoSi2N4", "contact": "Bi", "face": null}, "system": "monolayer MoSi₂N₄ on Bi(0001)", "channel": "MoSi₂N₄", "contact": "Bi", "contact_structure": "arsenic type", "contact_face": "(0001)", "method": "One unstrained sheet on a slab of the contact, relaxed in r²SCAN+rVV10 by our DFT code, with 0.1 eV of Gaussian smearing, from a structure that the learned potential PET-MAD had chosen and relaxed. The free sheet's HSE06 band edges, with spin–orbit shifts from r²SCAN in VASP, are placed by the electrostatic potential at the sheet's innermost atoms. The values are the cells' weighted mean.", "check_against_measurements": {"summary": "Against published spectra of 18 monolayers on clean conductors (such as those of Bruix et al.), hole barriers were 0.20 eV off (root mean square, and 0.64 at worst), and the change from one channel to another 0.13 eV off, while three monolayer transistors' electron barriers (Xing et al. and Liu et al.) were 0.16 to 0.63 eV under the calculated ones. The change from one contact to another is much less sure: in those spectra it was 0.23 eV off, no better than predicting no change (0.20), and in devices, mostly of thicker flakes that were calculated as one sheet, it was 0.34 eV off against 0.42, a gain that rests on one laboratory's series, with only 5 of 14 large calculated changes measured at half their size or more. One more measured contact gave no result, as its relaxation didn't settle. A later comparison, with one spectrum each of MoSSe, WSSe, PtTe₂, phosphorene, arsenene and PbI₂ (such as that of Sakano et al.), was worse: their hole barriers were 0.38 eV off (0.73 for phosphorene), and a change of channel 0.41 eV, against 0.73 for predicting none. Beyond those, only the dichalcogenides of Mo and W, PtSe₂, InSe and GaSe were compared. The other properties, the metallic compounds and most of the other contacts weren't.", "properties": {"electron barrier": {"bar": "missed, with an error of 0.23 eV in a change of contact in spectra, against 0.20 for predicting no change, though it met the bar in devices and, over all the spectra, for a change of channel", "least_change_taken_as_resolved": "0.45 eV"}, "hole barrier": {"bar": "missed, with an error of 0.23 eV in a change of contact in spectra, against 0.20 for predicting no change, though it met the bar in devices and, over all the spectra, for a change of channel", "least_change_taken_as_resolved": "0.45 eV"}}, "failed": {"a barrier's change between two contacts, against spectra": "an error in a change of 0.23 eV, against a bar of 0.40 and 0.20 for predicting no change, though it beat that against devices"}}, "limits": "This is an ideal, clean and static contact to an undoped sheet, unlike a metal that is evaporated straight onto one. The free sheet's edges are moved rigidly, which leaves out the contact's screening of the gap and the mixing of their states. Barriers read from transistors can be far lower. Only pure Fe, Co and Ni have spin, and no charge density wave is looked for, though a contact's free top layer can relax into one. The sheet can shift one thin slab's work function by up to about 0.3 eV.", "definitions": "The electron barrier is the sheet's conduction edge less the Fermi level, and the hole barrier the Fermi level less its valence edge. The spacing is between the two facing planes of atoms. The work of separation parts the two without letting either relax.", "free_sheet": {"structure": "MoSi₂N₄ type (α₁)", "lattice_A": [2.889, 2.889], "ionisation_energy_eV": 5.873, "electron_affinity_eV": 3.496}, "values": {"electron_barrier_eV": 0.203, "hole_barrier_eV": 2.174, "work_function_of_slab_underside_eV": 3.913, "vacuum_level_change_on_adding_sheet_eV": -0.218, "rigid_work_of_separation_J_per_m2": 0.249, "spacing_between_outer_planes_A": 3.549}, "cells": [{"contact_thickness": "6 planes", "contact_strains": [-0.0235, -0.0235], "area_A2": 50.61, "weight": 0.5, "values": {"electron_barrier_eV": 0.195, "hole_barrier_eV": 2.182, "work_function_of_slab_underside_eV": 3.906, "vacuum_level_change_on_adding_sheet_eV": -0.22, "rigid_work_of_separation_J_per_m2": 0.248, "spacing_between_outer_planes_A": 3.537}, "largest_force_eV_per_A": 0.027, "structure_from_learned_potential": {"cell_A": [[-1.445, 7.507, 0.0], [-5.779, -5.004, 0.0], [0.0, 0.0, 34.684]], "symbols": ["Mo", "N", "Si", "N", "N", "Si", "N", "Mo", "N", "Si", "N", "N", "Si", "N", "Mo", "N", "Si", "N", "N", "Si", "N", "Mo", "N", "Si", "N", "N", "Si", "N", "Mo", "N", "Si", "N", "N", "Si", "N", "Mo", "N", "Si", "N", "N", "Si", "N", "Mo", "N", "Si", "N", "N", "Si", "N", "Bi", "Bi", "Bi", "Bi", "Bi", "Bi", "Bi", "Bi", "Bi", "Bi", "Bi", "Bi", "Bi", "Bi", "Bi", "Bi", "Bi", "Bi"], "positions_A": [[-5.096, -2.912, 24.185], [-5.096, -1.245, 25.445], [-5.096, -1.245, 27.179], [-3.65, -2.079, 27.684], [-5.096, -1.244, 22.92], [-5.094, -1.245, 21.19], [-3.646, -2.08, 20.689], [-6.539, -0.411, 24.184], [-6.54, 1.258, 25.445], [-6.54, 1.257, 27.179], [-5.095, 0.423, 27.684], [-6.54, 1.258, 22.924], [-6.538, 1.258, 21.196], [-5.094, 0.426, 20.688], [-3.651, -0.411, 24.184], [-3.651, 1.258, 25.445], [-3.651, 1.257, 27.179], [-2.206, 0.423, 27.684], [-3.651, 1.257, 22.923], [-3.648, 1.257, 21.195], [-2.205, 0.424, 20.683], [-5.095, 2.091, 24.185], [-5.096, 3.76, 25.445], [-5.095, 3.759, 27.18], [-3.65, 2.926, 27.684], [-5.095, 3.762, 22.928], [-5.093, 3.762, 21.203], [-3.65, 2.926, 20.696], [-0.761, -0.41, 24.184], [-0.762, 1.258, 25.445], [-0.761, 1.257, 27.179], [0.684, 0.423, 27.684], [-0.763, 1.26, 22.922], [-0.761, 1.26, 21.193], [0.687, 0.426, 20.697], [-2.206, 2.092, 24.184], [-2.206, 3.76, 25.445], [-2.206, 3.759, 27.179], [-0.761, 2.926, 27.684], [-2.204, 3.762, 22.921], [-2.202, 3.762, 21.191], [-0.759, 2.926, 20.682], [-3.649, 4.594, 24.185], [-3.651, 6.262, 25.445], [-3.65, 6.262, 27.179], [-2.206, 5.428, 27.684], [-3.65, 6.264, 22.922], [-3.648, 6.264, 21.194], [-2.204, 5.431, 20.687], [-0.013, -0.01, 17.312], [-2.883, 3.344, 17.31], [-4.339, -0.83, 17.317], [-2.415, 0.837, 15.662], [-3.86, -3.336, 15.673], [-6.74, 0.0, 15.654], [-4.816, 1.668, 12.988], [-0.482, 2.502, 12.988], [-1.926, -1.668, 12.988], [0.0, 0.0, 11.331], [-2.889, 3.336, 11.331], [-4.334, -0.834, 11.331], [-2.408, 0.834, 8.663], [-3.852, -3.336, 8.663], [-6.742, 0.0, 8.663], [-4.816, 1.668, 7.0], [-0.482, 2.502, 7.0], [-1.926, -1.668, 7.0]]}, "structure_after_dft": {"cell_A": [[-1.445, 7.507, 0.0], [-5.779, -5.004, 0.0], [0.0, 0.0, 34.684]], "symbols": ["Mo", "N", "Si", "N", "N", "Si", "N", "Mo", "N", "Si", "N", "N", "Si", "N", "Mo", "N", "Si", "N", "N", "Si", "N", "Mo", "N", "Si", "N", "N", "Si", "N", "Mo", "N", "Si", "N", "N", "Si", "N", "Mo", "N", "Si", "N", "N", "Si", "N", "Mo", "N", "Si", "N", "N", "Si", "N", "Bi", "Bi", "Bi", "Bi", "Bi", "Bi", "Bi", "Bi", "Bi", "Bi", "Bi", "Bi", "Bi", "Bi", "Bi", "Bi", "Bi", "Bi"], "positions_A": [[-5.103, -2.921, 24.193], [-5.103, -1.253, 25.437], [-5.103, -1.253, 27.172], [-3.659, -2.087, 27.668], [-5.103, -1.253, 22.947], [-5.102, -1.252, 21.212], [-3.656, -2.088, 20.721], [-6.547, -0.419, 24.193], [-6.548, 1.249, 25.437], [-6.548, 1.249, 27.172], [-5.103, 0.415, 27.668], [-6.547, 1.249, 22.95], [-6.547, 1.25, 21.216], [-5.103, 0.417, 20.72], [-3.658, -0.419, 24.193], [-3.658, 1.249, 25.437], [-3.658, 1.249, 27.172], [-2.214, 0.415, 27.668], [-3.658, 1.249, 22.95], [-3.658, 1.249, 21.216], [-2.213, 0.417, 20.716], [-5.103, 2.083, 24.194], [-5.103, 3.752, 25.438], [-5.103, 3.751, 27.172], [-3.658, 2.917, 27.668], [-5.102, 3.752, 22.952], [-5.102, 3.753, 21.22], [-3.659, 2.917, 20.726], [-0.769, -0.418, 24.193], [-0.769, 1.249, 25.437], [-0.769, 1.249, 27.172], [0.675, 0.415, 27.668], [-0.77, 1.25, 22.948], [-0.769, 1.251, 21.214], [0.678, 0.418, 20.727], [-2.214, 2.084, 24.193], [-2.213, 3.752, 25.437], [-2.214, 3.751, 27.172], [-0.769, 2.917, 27.668], [-2.212, 3.752, 22.948], [-2.212, 3.753, 21.213], [-0.768, 2.918, 20.715], [-3.658, 4.586, 24.193], [-3.658, 6.254, 25.437], [-3.658, 6.253, 27.172], [-2.214, 5.419, 27.668], [-3.657, 6.255, 22.948], [-3.657, 6.255, 21.213], [-2.212, 5.421, 20.717], [-0.014, -0.012, 17.181], [-2.872, 3.34, 17.182], [-4.34, -0.829, 17.187], [-2.415, 0.834, 15.529], [-3.853, -3.339, 15.546], [-6.737, -0.0, 15.514], [-4.816, 1.668, 12.96], [-0.482, 2.502, 12.96], [-1.926, -1.668, 12.96], [0.0, 0.0, 11.311], [-2.889, 3.336, 11.311], [-4.334, -0.834, 11.311], [-2.408, 0.834, 8.735], [-3.852, -3.336, 8.735], [-6.742, 0.0, 8.735], [-4.816, 1.668, 7.08], [-0.482, 2.502, 7.08], [-1.926, -1.668, 7.08]]}}, {"contact_thickness": "8 planes", "contact_strains": [-0.0235, -0.0235], "area_A2": 50.61, "weight": 0.5, "values": {"electron_barrier_eV": 0.212, "hole_barrier_eV": 2.165, "work_function_of_slab_underside_eV": 3.921, "vacuum_level_change_on_adding_sheet_eV": -0.216, "rigid_work_of_separation_J_per_m2": 0.25, "spacing_between_outer_planes_A": 3.561}, "largest_force_eV_per_A": 0.035, "structure_from_learned_potential": {"cell_A": [[-1.445, 7.507, 0.0], [-5.779, -5.004, 0.0], [0.0, 0.0, 38.972]], "symbols": ["Mo", "N", "Si", "N", "N", "Si", "N", "Mo", "N", "Si", "N", "N", "Si", "N", "Mo", "N", "Si", "N", "N", "Si", "N", "Mo", "N", "Si", "N", "N", "Si", "N", "Mo", "N", "Si", "N", "N", "Si", "N", "Mo", "N", "Si", "N", "N", "Si", "N", "Mo", "N", "Si", "N", "N", "Si", "N", "Bi", "Bi", "Bi", "Bi", "Bi", "Bi", "Bi", "Bi", "Bi", "Bi", "Bi", "Bi", "Bi", "Bi", "Bi", "Bi", "Bi", "Bi", "Bi", "Bi", "Bi", "Bi", "Bi", "Bi"], "positions_A": [[-5.1, -2.912, 28.472], [-5.1, -1.244, 29.732], [-5.099, -1.245, 31.467], [-3.654, -2.078, 31.972], [-5.1, -1.244, 27.206], [-5.098, -1.244, 25.476], [-3.65, -2.079, 24.975], [-6.543, -0.411, 28.471], [-6.544, 1.258, 29.732], [-6.544, 1.257, 31.467], [-5.099, 0.424, 31.972], [-6.543, 1.258, 27.21], [-6.542, 1.258, 25.482], [-5.098, 0.426, 24.974], [-3.654, -0.412, 28.471], [-3.655, 1.258, 29.732], [-3.654, 1.257, 31.466], [-2.209, 0.424, 31.971], [-3.655, 1.258, 27.209], [-3.652, 1.258, 25.481], [-2.209, 0.425, 24.969], [-5.098, 2.091, 28.472], [-5.099, 3.761, 29.732], [-5.099, 3.759, 31.466], [-3.654, 2.926, 31.972], [-5.099, 3.762, 27.214], [-5.096, 3.762, 25.489], [-3.654, 2.927, 24.982], [-0.765, -0.41, 28.471], [-0.766, 1.259, 29.732], [-0.765, 1.257, 31.467], [0.68, 0.424, 31.972], [-0.767, 1.26, 27.208], [-0.765, 1.26, 25.48], [0.683, 0.426, 24.983], [-2.21, 2.092, 28.471], [-2.21, 3.761, 29.732], [-2.21, 3.76, 31.467], [-0.765, 2.926, 31.972], [-2.208, 3.762, 27.207], [-2.206, 3.762, 25.478], [-0.763, 2.926, 24.969], [-3.652, 4.594, 28.472], [-3.654, 6.263, 29.732], [-3.654, 6.262, 31.467], [-2.209, 5.428, 31.972], [-3.654, 6.264, 27.208], [-3.652, 6.264, 25.481], [-2.208, 5.431, 24.973], [-0.016, -0.009, 21.6], [-2.882, 3.342, 21.596], [-4.337, -0.824, 21.604], [-2.414, 0.838, 19.942], [-3.861, -3.334, 19.962], [-6.74, 0.001, 19.94], [-4.816, 1.668, 17.289], [-0.482, 2.502, 17.289], [-1.926, -1.668, 17.289], [0.0, 0.0, 15.633], [-2.889, 3.336, 15.633], [-4.334, -0.834, 15.633], [-2.408, 0.834, 12.99], [-3.852, -3.336, 12.99], [-6.742, 0.0, 12.99], [-4.816, 1.668, 11.334], [-0.482, 2.502, 11.334], [-1.926, -1.668, 11.334], [0.0, 0.0, 8.667], [-2.889, 3.336, 8.667], [-4.334, -0.834, 8.667], [-2.408, 0.834, 7.0], [-5.297, 4.17, 7.0], [-0.963, 5.004, 7.0]]}, "structure_after_dft": {"cell_A": [[-1.445, 7.507, 0.0], [-5.779, -5.004, 0.0], [0.0, 0.0, 38.972]], "symbols": ["Mo", "N", "Si", "N", "N", "Si", "N", "Mo", "N", "Si", "N", "N", "Si", "N", "Mo", "N", "Si", "N", "N", "Si", "N", "Mo", "N", "Si", "N", "N", "Si", "N", "Mo", "N", "Si", "N", "N", "Si", "N", "Mo", "N", "Si", "N", "N", "Si", "N", "Mo", "N", "Si", "N", "N", "Si", "N", "Bi", "Bi", "Bi", "Bi", "Bi", "Bi", "Bi", "Bi", "Bi", "Bi", "Bi", "Bi", "Bi", "Bi", "Bi", "Bi", "Bi", "Bi", "Bi", "Bi", "Bi", "Bi", "Bi", "Bi"], "positions_A": [[-5.107, -2.92, 28.479], [-5.107, -1.253, 29.722], [-5.107, -1.253, 31.457], [-3.662, -2.087, 31.953], [-5.106, -1.253, 27.233], [-5.106, -1.252, 25.498], [-3.66, -2.088, 25.006], [-6.551, -0.419, 28.478], [-6.552, 1.249, 29.723], [-6.552, 1.249, 31.457], [-5.107, 0.415, 31.953], [-6.551, 1.25, 27.235], [-6.55, 1.251, 25.502], [-5.106, 0.418, 25.006], [-3.662, -0.419, 28.478], [-3.662, 1.249, 29.723], [-3.662, 1.249, 31.457], [-2.218, 0.415, 31.953], [-3.662, 1.249, 27.235], [-3.662, 1.25, 25.502], [-2.217, 0.417, 25.002], [-5.106, 2.084, 28.479], [-5.106, 3.752, 29.723], [-5.107, 3.751, 31.457], [-3.662, 2.917, 31.953], [-5.106, 3.752, 27.237], [-5.106, 3.753, 25.506], [-3.663, 2.918, 25.011], [-0.773, -0.418, 28.478], [-0.773, 1.25, 29.723], [-0.773, 1.249, 31.457], [0.671, 0.415, 31.953], [-0.773, 1.25, 27.234], [-0.773, 1.251, 25.5], [0.674, 0.418, 25.012], [-2.217, 2.084, 28.478], [-2.217, 3.752, 29.722], [-2.218, 3.751, 31.457], [-0.773, 2.917, 31.953], [-2.216, 3.752, 27.233], [-2.216, 3.753, 25.498], [-0.772, 2.918, 25.001], [-3.661, 4.586, 28.479], [-3.662, 6.254, 29.723], [-3.662, 6.253, 31.457], [-2.218, 5.419, 31.953], [-3.661, 6.255, 27.233], [-3.66, 6.255, 25.499], [-2.216, 5.421, 25.002], [-0.015, -0.012, 21.443], [-2.872, 3.339, 21.444], [-4.34, -0.829, 21.448], [-2.415, 0.834, 19.786], [-3.854, -3.34, 19.808], [-6.738, -0.0, 19.775], [-4.816, 1.668, 17.217], [-0.482, 2.502, 17.217], [-1.926, -1.668, 17.217], [0.0, 0.0, 15.564], [-2.889, 3.336, 15.564], [-4.334, -0.834, 15.564], [-2.408, 0.834, 13.017], [-3.852, -3.336, 13.017], [-6.742, 0.0, 13.017], [-4.816, 1.668, 11.364], [-0.482, 2.502, 11.364], [-1.926, -1.668, 11.364], [0.0, 0.0, 8.787], [-2.889, 3.336, 8.787], [-4.334, -0.834, 8.787], [-2.408, 0.834, 7.132], [-5.297, 4.17, 7.132], [-0.963, 5.004, 7.132]]}}], "run_times": ["starting structure from the learned potential PET-MAD, 2 runs (67 to 73 atoms): 47 to 56 s each on 16 vCPUs (AMD EPYC).", "r²SCAN+rVV10 relaxation in our DFT code, 2 runs (67 to 73 atoms): 219 to 406 s each on 16 vCPUs (AMD EPYC).", "r²SCAN+rVV10 single point in our DFT code (67 atoms): 142 s on 16 vCPUs (AMD EPYC).", "r²SCAN+rVV10 single points on the whole and its two parts in our DFT code, 2 runs (67 to 73 atoms): 80 to 101 s each on 16 vCPUs (AMD EPYC).", "r²SCAN+rVV10 single point in our DFT code (73 atoms): 105 s on 60 vCPUs (AMD EPYC)."]}